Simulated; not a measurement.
{"formula": "USeBr", "space_group": "P-1", "property": "Bader charges", "method": {"name": "r²SCAN+rVV10, with Bader's analysis of the density", "program": "our DFT code", "known_error": "In our tests on over 100 crystals, our DFT code's and VASP's mean charges of an element differed by 0.01 e in the median, and by about 0.3 e at most, in perchlorates, where our DFT code's match a calculation with all the electrons."}, "notes": ["A Bader charge is not an oxidation state: in a salt it's usually smaller, and in an alloy it also counts how the atoms share the space.", "Our own script averages the atoms' charges, and gives any maximum of the density on a bond between two like atoms of a non-metal or metalloid to those atoms.", "The values leave out spin–orbit coupling.", "The remaining notes are on the crystal's structure and ground state.", "A partly filled 5f shell has several states in r²SCAN, and a calculation can end in one that is up to 0.1 eV per atom above the lowest, with another gap and another ranking of the magnetic orders. An order of the 5f electrons can distort a crystal far more here than it really does: in our tests it strained a cubic one by 3.5%.", "The ground state's moments on uranium are the spins alone, without the orbital moments that spin–orbit coupling brings. The real moments on uranium, and their order, may be quite different, or they may vanish.", "r²SCAN puts the filled 5f levels of uranium too high and the empty ones too low, so the real gap may be much wider than r²SCAN's.", "With spin–orbit coupling a gap in r²SCAN+rVV10 is usually too narrow, so it needn't be nearer the real one than the gap without.", "r²SCAN+rVV10 can choose the wrong magnetic order, or give one to a crystal that really has none."], "caution": "The crystal's structure or ground state is in some doubt; see the notes after the results.", "values": {"mean_charges_e": {"U": 1.89, "Se": -1.19, "Br": -0.71}, "mean_basin_volumes_Å3": {"U": 22.8, "Se": 33.4, "Br": 34.8}}, "structure": {"cell": {"a": 5.684, "b": 7.512, "c": 8.968, "alpha": 90.06, "beta": 90.03, "gamma": 108.15}, "sites": [["U", "2i", 0.1705, 0.3075, 0.1247], ["U", "2i", 0.1729, 0.3099, 0.6264], ["Se", "2i", 0.2766, 0.573, 0.3748], ["Se", "2i", 0.2785, 0.5755, 0.8767], ["Br", "2i", 0.2616, 0.0621, 0.3759], ["Br", "2i", 0.2636, 0.0609, 0.8747]], "relaxed_in": "r²SCAN+rVV10", "starting_structure": "a calculated one from the Alexandria database"}, "ground_state": {"method": "r²SCAN+rVV10", "program": "our DFT code", "energy_above_hull_meV_per_atom": 50, "magnetic_order": "ferromagnetic", "kind_of_order_is_decided_in_this_method": false}, "notes_on_the_results": {"notes": ["The remaining notes are on the crystal's structure and ground state.", "The crystal's structure is within 0.1 Å of space group P2_1/m.", "The crystal's relaxation began in space group Pmmn with 6 atoms in the primitive cell, and didn't keep that symmetry.", "The magnetic order is undecided, since an order that lay near or below parallel spins in rougher runs has no final run on this structure."]}, "run_times": {"this_property": ["Our DFT code, r²SCAN+rVV10 single point with Bader charges, with its SCF unconverged (24 atoms, 64 k-points, spin-polarised): 13 min on 16 vCPUs (Intel Xeon).", "Our DFT code, r²SCAN+rVV10 single point with Bader charges (24 atoms, 64 k-points, spin-polarised): 95 min on 32 vCPUs (Intel Xeon).", "Together these used 54 vCPU-hours."]}}